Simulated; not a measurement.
{"formula": "CaMn2O4", "space_group": "Pbcm", "property": "sound speeds, the Debye temperature, and rough estimates of the thermal conductivity", "method": {"name": "Christoffel's equation for sound, starting from the crystal as relaxed in LDA", "program": "dft", "run_in": "LDA", "by_quantity": ["Debye temperature, longitudinal speed of sound, transverse speed of sound: LDA, from the elastic constants"], "in_general": "The elastic constants, from strained cells in the ground state's own method, give the speeds and the Debye temperature. Cahill's model gives the conductivity of a glass, and Slack's formula a rough one for the crystal, with no scattering calculated and the anharmonicity guessed from Poisson's ratio. In our test on 51 measured crystals, with r²SCAN's elastic constants, Slack's was typically off by a factor of 2.6, either way. The ground state's own program gives the stresses. Our own scripts fit the elastic constants to them, and apply the published formulas."}, "values": {"longitudinal_sound_speed_of_a_polycrystal_in_km/s": 6.87, "shear_sound_speed_of_a_polycrystal_in_km/s": 3.9, "Debye_mean_of_the_sound_speeds_in_km/s": 4.31, "highest_sound_speed_in_any_direction_in_km/s": 8.09, "lowest_sound_speed_in_any_direction_in_km/s": 3.32, "acoustic_impedance_of_a_polycrystal_in_MRayl": 34.5, "Debye_temperature_from_the_elastic_constants_in_K": 593, "least_lattice_thermal_conductivity_at_300_K_by_Cahill's_model_in_W/(m_K)": 1.38, "lattice_thermal_conductivity_at_300_K_by_Slack's_formula_in_W/(m_K)": 6.5}, "structure": {"cell": {"a": 3.105, "b": 9.608, "c": 9.498}, "sites": [["Ca", "4d", 0.1872, 0.1437, 0.25], ["Mn", "8e", 0.3002, 0.6163, 0.5674], ["O", "4c", 0.1088, 0.25, 0], ["O", "4d", 0.3016, 0.8175, 0.25], ["O", "8e", 0.2999, 0.5257, 0.1073]], "relaxed_in": "LDA", "starting_structure": "a measured one from the Crystallography Open Database"}, "notes_on_the_results": {"notes": ["Sound, from the elastic constants by the DFT code's LDA: in a polycrystal 6.87 km/s lengthwise and 3.90 in shear, from a bulk modulus of 135 GPa, a shear modulus of 76.3 GPa and a density of 5.02 g/cm³. Its acoustic impedance is 34.5 MRayl.", "The three waves' speeds in km/s are 6.19, 3.99 and 3.86 along a; 6.22, 4.17 and 3.99 along b; 8.09, 4.17 and 3.86 along c. Over all directions they range from 3.32 to 8.09.", "Debye temperature: 593 K, from a mean speed of 4.31 km/s, which is over the single crystal's directions and weights the slowest waves most.", "Cahill's model gives 1.38 W/(m K) at 300 K for the conductivity that its lattice would have as a glass, which is roughly the least that it could have.", "Slack's formula gives 6.5 W/(m K) at 300 K, for 28 atoms in the primitive cell and a Grüneisen parameter of 1.56, which is only guessed from Poisson's ratio, 0.26. No scattering of phonons was calculated."]}, "run_times": {"this_calculation": ["LDA relaxation in a fixed cell for the elastic constants, 7 runs (56 atoms, 45 k-points, spin-polarised): from 59 s (2 steps) to 2.3 min (5 steps) on 16 vCPUs, summing to 10 min."]}}